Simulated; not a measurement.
{"formula": "TaCoSn", "space_group": "F-43m", "property": "Seebeck coefficient against doping and temperature", "of": {"carriers": "electrons"}, "method": {"name": "Boltzmann equation at a constant relaxation time, on r²SCAN's bands with spin–orbit coupling", "program": "The DFT code and BoltzTraP2 26.3.1"}, "notes": ["In an intermetallic compound of a transition metal, HSE06 can make the gap far too wide.", "Each mass is that of one parabolic band with as many electrons and the same conductivity or Seebeck coefficient. Those are of the electrons alone, and count the undoped crystal's own among them.", "While one sign of carrier conducts, the coefficient depends on how the relaxation time changes with energy, and not on its length. The second set of values has scattering in proportion to the density of states, which in doped crystals missed measurements by more, nearly always falling short, and sometimes had the wrong sign.", "Doping only moves the Fermi level in the static crystal's bands, which is crude at 10²¹ per cm³. Phonon drag and polarons are left out, and whether the crystal can be so doped or so heated isn't calculated.", "The remaining notes are on the crystal's structure and ground state.", "In an intermetallic compound, boride, carbide or silicide of a transition metal, the gap in r²SCAN can be too wide as well as too narrow."], "caution": "Some of these results are doubtful; see the notes after them.", "structure": {"cell": {"a": 5.919}, "sites": [["Ta", "4a", 0, 0, 0], ["Co", "4c", 0.25, 0.25, 0.25], ["Sn", "4b", 0.5, 0.5, 0.5]], "relaxed_in": "r²SCAN", "starting_structure": "a calculated one from the Materials Cloud three-dimensional crystals database, as copied in the data set Massive Atomic Diversity"}, "values": {"net_doping_per_cm3": [1e+18, 1e+19, 1e+20, 1e+21], "seebeck_coefficient_microvolt_per_K": {"300 K": [-602, -405, -215, -75], "600 K": [-700, -502, -307, -135], "900 K": [-528, -557, -364, -181]}, "seebeck_coefficient_with_scattering_by_density_of_states_microvolt_per_K": {"300 K": [-550, -353, -167, -45], "600 K": [-644, -446, -252, -91], "900 K": [-631, -500, -305, -128]}, "conductivity_over_relaxation_time_1e18_per_ohm_m_s": {"300 K": [0.025, 0.25, 2.5, 23], "600 K": [0.023, 0.23, 2.3, 22], "900 K": [0.031, 0.22, 2.2, 21]}, "undoped_seebeck_coefficient_microvolt_per_K": {"600 K": -44, "900 K": -41}, "undoped_seebeck_coefficient_with_scattering_by_density_of_states_microvolt_per_K": {"600 K": -699, "900 K": -503}, "undoped_conductivity_over_relaxation_time_1e18_per_ohm_m_s": {"600 K": 0.00023, "900 K": 0.02}, "undoped_carriers_of_each_sign_per_cm3": {"600 K": 5400000000000000.0, "900 K": 5.1e+17}, "fermi_level_above_the_conduction_band_bottom_eV": {"300 K": [-0.12, -0.06, 0.01, 0.14], "600 K": [-0.29, -0.17, -0.05, 0.12], "900 K": [-0.47, -0.31, -0.12, 0.09]}, "conductivity_mass_in_electron_masses": {"300 K": [1.1, 1.1, 1.1, 1.2], "600 K": [1.2, 1.2, 1.2, 1.3], "900 K": [1.3, 1.3, 1.3, 1.3]}, "seebeck_mass_in_electron_masses": {"300 K": [2.3, 2.3, 2.4, 2.6], "600 K": [2.5, 2.5, 2.5, 2.6], "900 K": [2.6, 2.6, 2.6, 2.7]}, "highest_power_factor_over_relaxation_time_1e10_W_per_m_K2_s": {"300 K": 14, "600 K": 40, "900 K": 70}, "doping_at_that_power_factor_per_cm3": {"300 K": 4e+20, "600 K": 1e+21, "900 K": 1e+21}, "seebeck_coefficient_at_that_power_factor_microvolt_per_K": {"300 K": -127, "600 K": -135, "900 K": -181}, "gap_of_these_bands_eV": 1.19}, "ground_state": {"method": "r²SCAN", "program": "dft", "energy_above_hull_meV_per_atom": 0, "magnetic_order": "none"}, "notes_on_the_results": {"notes": ["The undoped crystal's own electrons and holes change the coefficient by 10 μV/K or more up to 10¹⁸ per cm³ at 900 K, and the second set's often at heavier doping and lower temperature too. Those values hang on the gap, and on giving electrons and holes the same relaxation time. HSE06 gives these bands a gap of 1.44 eV.", "The bands have a gap of 1.19 eV, against a gap of 1.21 eV without spin–orbit coupling.", "Within 0.3 eV of their bottom, the conduction bands have minima at X (3 valleys). Valleys with a barrier of under 15 meV between them count as one. Where two bands cross, the interpolation can make the crossing look like a valley.", "The sums count the calculated bands' states within 1.2 eV of the band edges, with BoltzTraP2's limit on the Fermi function's argument (fd._FD_XMAX) set to 60. For the second set, our script finds the mean squared velocity at each energy in bins of 0.005 meV, on up to eight randomly shifted k-meshes.", "BoltzTraP2 interpolated the bands from 140 k-points that symmetry leaves distinct, and misses further points near the edges by about 1 meV. As a check, the sums were repeated with those further points in the interpolation, with other random shifts. That changes the given tables of Seebeck coefficients and conductivities by 2% or less, with a coefficient's size taken as at least 86 μV/K and at most 500.", "The undoped values hang on the gap, and the coefficient above all on the assumption that electrons and holes have the same relaxation time. At 600 K they hold only for a perfect crystal, since a real one's defects can outnumber so few carriers. At 300 K so few carriers cross the gap that they aren't given.", "The highest power factor is sought among the dopings of 10¹⁷ to 10²¹ per cm³ that give the coefficient the carriers' own sign, and leave the Fermi level within 0.5 eV of the gap. At 600 and 900 K it is still rising at one of those limits."], "on_the_method": {"known_error": "In our only tests with gaps over 1 eV in r²SCAN, on three oxides and TiCoSb, whose gaps reach 2.2 eV, it fell short of all 14 measured coefficients, typically by a third."}}, "run_times": {"this_property": ["r²SCAN+SOC single point with band energies, 3 runs (3 atoms, 6×6×6 k-mesh): from 9 s (bands at 19 k-points) to 20 s (bands at 126 k-points) on 4 vCPUs (AMD EPYC), summing to 41 s.", "BoltzTraP2, band interpolation and Boltzmann transport, 2 runs (3 atoms, 12 bands): 34 s (140 irreducible k-points) and 38 s (180 irreducible k-points) on 4 vCPUs (AMD EPYC).", "BoltzTraP2, band interpolation and search for valleys (3 atoms, 12 bands, 140 irreducible k-points): 8 s on 4 vCPUs (AMD EPYC).", "Together these used 8.1 vCPU-minutes."]}}